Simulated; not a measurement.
{"formula": "MoO(SO4)", "space_group": "P-1", "property": "infrared spectrum", "method": {"name": "r²SCAN+U (U = 2.7 eV on Mo), from the harmonic vibrations at Γ and the Born charges, with those charges from Berry phases, and with the electronic permittivity in HSE06", "program": "dft", "known_error": "In our tests of r²SCAN on 200 measured infrared and Raman lines of 41 crystals, half of the frequencies were within 1.6% and nine in ten within 7%, soft ones worst, but no intensity was compared with a measurement; none of those tests was on a magnet."}, "notes": ["By symmetry, the optical modes are 18Ag, seen in Raman spectra alone; and 21Au, seen in infrared spectra alone.", "Only a few kinds of bond are examined in naming a mode's motion, so it may also stretch others.", "The lines are at their harmonic, transverse frequencies. Stability away from Γ wasn't calculated. Intensities are areas, averaged over directions and for a mole of the formula as it's written. A relative one has the largest as 100, and is null where symmetry forbids the line. Only the main shares of the kinetic energy are given.", "The remaining notes are on the crystal's structure and ground state.", "The gap in r²SCAN+U may be too narrow, but a U on Mo or W can also open a gap in a crystal that is really a metal.", "r²SCAN+U can choose the wrong magnetic order, or give one to a crystal that really has none."], "caution": "Some of these results are doubtful; see the notes after them.", "structure": {"cell": {"a": 5.181, "b": 5.268, "c": 7.367, "alpha": 110.07, "beta": 108.97, "gamma": 92.44}, "sites": [["Mo", "1a", 0, 0, 0], ["Mo", "1g", 0, 0.5, 0.5], ["S", "2i", 0.396, 0.1415, 0.7522], ["O", "2i", 0.0645, 0.2954, 0.236], ["O", "2i", 0.2946, 0.1865, 0.9258], ["O", "2i", 0.2767, 0.8687, 0.5865], ["O", "2i", 0.2987, 0.8258, 0.164], ["O", "2i", 0.3351, 0.3565, 0.6688]], "relaxed_in": "r²SCAN+U (U = 2.7 eV on Mo)", "starting_structure": "a calculated one from the Alexandria database"}, "values": {"infrared_active_lines": 21, "strongest_line_cm-1": 680, "its_intensity_km_per_mol": 1972, "total_intensity_km_per_mol": 7837, "highest_polar_longitudinal_frequency_cm-1": 1264, "lines": [{"frequency_cm-1": 81, "symmetry": "Ag", "relative_intensity": null, "raman_active": true, "kinetic_energy": "O 88%"}, {"frequency_cm-1": 112, "symmetry": "Au", "relative_intensity": 0, "raman_active": false, "kinetic_energy": "O 83%, Mo 16%", "motion": "turns SO₄ groups"}, {"frequency_cm-1": 121, "symmetry": "Au", "relative_intensity": 0, "raman_active": false, "kinetic_energy": "Mo 52%, O 45%"}, {"frequency_cm-1": 134, "symmetry": "Ag", "relative_intensity": null, "raman_active": true, "kinetic_energy": "O 94%", "motion": "turns SO₄ groups"}, {"frequency_cm-1": 140, "symmetry": "Ag", "relative_intensity": null, "raman_active": true, "kinetic_energy": "O 83%, S 17%", "motion": "shifts SO₄ groups"}, {"frequency_cm-1": 172, "symmetry": "Au", "relative_intensity": 1, "raman_active": false, "kinetic_energy": "O 67%, Mo 28%"}, {"frequency_cm-1": 202, "symmetry": "Au", "relative_intensity": 4, "raman_active": false, "kinetic_energy": "Mo 85%"}, {"frequency_cm-1": 207, "symmetry": "Au", "relative_intensity": 5, "raman_active": false, "kinetic_energy": "Mo 47%, O 42%"}, {"frequency_cm-1": 212, "symmetry": "Ag", "relative_intensity": null, "raman_active": true, "kinetic_energy": "O 92%", "motion": "turns SO₄ groups"}, {"frequency_cm-1": 236, "symmetry": "Ag", "relative_intensity": null, "raman_active": true, "kinetic_energy": "O 69%, S 31%", "motion": "shifts SO₄ groups"}, {"frequency_cm-1": 261, "symmetry": "Au", "relative_intensity": 0, "raman_active": false, "kinetic_energy": "O 66%, Mo 25%"}, {"frequency_cm-1": 287, "symmetry": "Au", "relative_intensity": 5, "raman_active": false, "kinetic_energy": "O 73%, Mo 23%", "motion": "turns SO₄ groups"}, {"frequency_cm-1": 312, "symmetry": "Ag", "relative_intensity": null, "raman_active": true, "kinetic_energy": "O 98%"}, {"frequency_cm-1": 315, "symmetry": "Au", "relative_intensity": 12, "raman_active": false, "kinetic_energy": "O 79%, Mo 20%"}, {"frequency_cm-1": 320, "symmetry": "Au", "relative_intensity": 12, "raman_active": false, "kinetic_energy": "Mo 55%, O 39%"}, {"frequency_cm-1": 324, "symmetry": "Ag", "relative_intensity": null, "raman_active": true, "kinetic_energy": "O 98%"}, {"frequency_cm-1": 345, "symmetry": "Ag", "relative_intensity": null, "raman_active": true, "kinetic_energy": "O 86%"}, {"frequency_cm-1": 366, "symmetry": "Au", "relative_intensity": 14, "raman_active": false, "kinetic_energy": "O 70%, Mo 26%", "motion": "stretches Mo–O"}, {"frequency_cm-1": 370, "symmetry": "Au", "relative_intensity": 3, "raman_active": false, "kinetic_energy": "O 57%, Mo 41%", "motion": "stretches Mo–O"}, {"frequency_cm-1": 405, "symmetry": "Ag", "relative_intensity": null, "raman_active": true, "kinetic_energy": "O 100%", "motion": "bends SO₄ groups"}, {"frequency_cm-1": 416, "symmetry": "Au", "relative_intensity": 0, "raman_active": false, "kinetic_energy": "O 93%", "motion": "bends SO₄ groups"}, {"frequency_cm-1": 497, "symmetry": "Ag", "relative_intensity": null, "raman_active": true, "kinetic_energy": "O 100%", "motion": "bends SO₄ groups"}, {"frequency_cm-1": 505, "symmetry": "Au", "relative_intensity": 4, "raman_active": false, "kinetic_energy": "O 98%", "motion": "bends SO₄ groups"}, {"frequency_cm-1": 566, "symmetry": "Ag", "relative_intensity": null, "raman_active": true, "kinetic_energy": "O 69%, S 31%", "motion": "bends SO₄ groups"}, {"frequency_cm-1": 567, "symmetry": "Au", "relative_intensity": 0, "raman_active": false, "kinetic_energy": "O 68%, S 30%", "motion": "bends SO₄ groups"}, {"frequency_cm-1": 630, "symmetry": "Au", "relative_intensity": 5, "raman_active": false, "kinetic_energy": "O 68%, S 29%", "motion": "bends SO₄ groups"}, {"frequency_cm-1": 645, "symmetry": "Ag", "relative_intensity": null, "raman_active": true, "kinetic_energy": "O 75%, S 25%", "motion": "bends SO₄ groups"}, {"frequency_cm-1": 649, "symmetry": "Ag", "relative_intensity": null, "raman_active": true, "kinetic_energy": "O 72%, S 28%", "motion": "bends SO₄ groups"}, {"frequency_cm-1": 653, "symmetry": "Au", "relative_intensity": 0, "raman_active": false, "kinetic_energy": "O 75%, S 22%", "motion": "bends SO₄ groups"}, {"frequency_cm-1": 680, "symmetry": "Au", "relative_intensity": 100, "raman_active": false, "kinetic_energy": "O 76%, Mo 24%", "motion": "stretches Mo–O"}, {"frequency_cm-1": 753, "symmetry": "Ag", "relative_intensity": null, "raman_active": true, "kinetic_energy": "O 100%", "motion": "stretches Mo–O"}, {"frequency_cm-1": 1033, "symmetry": "Au", "relative_intensity": 44, "raman_active": false, "kinetic_energy": "O 76%, S 24%", "motion": "stretches S–O"}, {"frequency_cm-1": 1051, "symmetry": "Ag", "relative_intensity": null, "raman_active": true, "kinetic_energy": "O 87%", "motion": "stretches S–O"}, {"frequency_cm-1": 1060, "symmetry": "Au", "relative_intensity": 40, "raman_active": false, "kinetic_energy": "O 77%, S 23%", "motion": "stretches S–O"}, {"frequency_cm-1": 1082, "symmetry": "Ag", "relative_intensity": null, "raman_active": true, "kinetic_energy": "O 70%, S 30%", "motion": "stretches S–O antisymmetrically"}, {"frequency_cm-1": 1094, "symmetry": "Au", "relative_intensity": 73, "raman_active": false, "kinetic_energy": "O 60%, S 40%", "motion": "stretches S–O antisymmetrically"}, {"frequency_cm-1": 1137, "symmetry": "Au", "relative_intensity": 70, "raman_active": false, "kinetic_energy": "O 59%, S 41%", "motion": "stretches S–O antisymmetrically"}, {"frequency_cm-1": 1145, "symmetry": "Ag", "relative_intensity": null, "raman_active": true, "kinetic_energy": "O 61%, S 39%", "motion": "stretches S–O antisymmetrically"}, {"frequency_cm-1": 1161, "symmetry": "Ag", "relative_intensity": null, "raman_active": true, "kinetic_energy": "O 61%, S 39%", "motion": "stretches S–O antisymmetrically"}]}, "ground_state": {"method": "r²SCAN+U", "program": "dft", "energy_above_hull_meV_per_atom": 0, "magnetic_order": "antiferromagnetic"}, "notes_on_the_results": {"notes": ["Those differ slightly, which adds to the error of any difference between the runs, and can by itself fail a check.", "The field's k-mesh was a little too coarse. So HSE06's response is corrected by half of the change that PBEsol+U shows from that mesh to a converged one, since HSE06's electronic permittivity changed by about that share in our tests. Uncorrected, the mean electronic permittivity is 5.06. In our tests HSE06's electronic permittivity was 5% below the measured one in MnO, and 7 to 25% below PBEsol+U's in four oxides.", "The Born charges, as means over directions and each element's atoms, are 4.85 for Mo, 4.50 for S and −1.87 for O. A line's dipole needn't follow from the mean Born charges, since their principal values run from 2.16 to 8.76 for Mo and from −5.18 to −0.70 for O."]}, "run_times": {"this_property": ["r²SCAN+U finite-difference Γ-point phonons with their ground state (28 atoms, 48 k-points, spin-polarised): 7.9 min on 16 vCPUs (AMD EPYC).", "r²SCAN+U single point with Berry-phase polarisation, 43 runs (28 atoms, 4×4×4 k-mesh, spin-polarised): 13 to 41 s each on 16 vCPUs (AMD EPYC), summing to 25 min.", "HSE06 single point (28 atoms, 3×3×3 k-mesh, spin-polarised): 9.4 min on 16 vCPUs (AMD EPYC).", "HSE06 DFPT permittivity and Born charges with their ground state (28 atoms, 3×3×3 k-mesh, spin-polarised): 41 min on 32 vCPUs (AMD EPYC).", "PBEsol+U single point, 3 runs (28 atoms, spin-polarised): from 8 s (36 k-points) to 19 s (120 k-points) on 16 vCPUs (AMD EPYC), summing to 35 s.", "PBEsol+U search for the lowest filling of the orbitals (28 atoms, 8 k-points, spin-polarised, light settings): 22 s on 4 vCPUs (AMD EPYC).", "PBEsol+U single point with band energies, 2 runs (28 atoms, 120 k-points, spin-polarised): 22 s (bands at 32 k-points) and 48 s (bands at 125 k-points) on 16 vCPUs (AMD EPYC).", "PBEsol+U DFPT permittivity and Born charges with their ground state (28 atoms, 3×3×3 k-mesh, spin-polarised): 2.6 min on 16 vCPUs (AMD EPYC).", "PBEsol+U DFPT permittivity and Born charges with their ground state (28 atoms, 48 k-points, 5×5×5 k-mesh for the density and further k-points of its own for the field's response, spin-polarised): 3.7 min on 16 vCPUs (AMD EPYC).", "Together these used 35 vCPU-hours."]}}